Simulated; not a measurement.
{"formula": "Rb2BaP2O7", "space_group": "R32", "property": "spin–orbit splittings at the band edges", "method": {"name": "r²SCAN with spin–orbit coupling", "program": "dft", "known_error": "In our tests on 11 semiconductors with no atom heavier than tellurium, r²SCAN's split-off energies were typically 5% under the measured ones (in Carrier and Wei, arXiv:cond-mat/0403409), while its gaps are usually too narrow, and its spin splittings have had only one test against measurement (Sakano et al., arXiv:1205.3005)."}, "notes": ["The bands, and so the gap, were made self-consistent with spin–orbit coupling, with no atom moved.", "Coordinates of k are in the reciprocal axes of the conventional cell.", "The remaining notes are on the crystal's structure and ground state.", "The gap in r²SCAN is typically 20 to 30% too narrow, by our tests."], "values": {"r²SCAN_gap_without_the_coupling_eV": 4.91, "r²SCAN_gap_with_the_coupling_eV": 4.91, "valence_top_at": "zone-boundary point k = (0, 0, 1.5)", "conduction_bottom_at": "Γ", "valence_spin_splitting_meV": 0, "valence_spin_splitting_coefficient_α_eV_Å": "under 0.05", "conduction_spin_splitting_meV": 0, "conduction_spin_splitting_coefficient_α_eV_Å": "under 0.05"}, "structure": {"cell": {"a": 5.898, "c": 22.553}, "sites": [["Rb", "6c", 0, 0, 0.2016], ["Ba", "3a", 0, 0, 0], ["P", "6c", 0, 0, 0.4287], ["O", "3b", 0, 0, 0.5], ["O", "18f", 0.0498, 0.4786, 0.2544]], "relaxed_in": "r²SCAN", "starting_structure": "a calculated one from the Alexandria database"}, "ground_state": {"method": "r²SCAN", "program": "dft", "energy_above_hull_meV_per_atom": 54, "magnetic_order": "none"}, "notes_on_the_results": {"notes": ["Without the coupling, neither edge is a threefold level that lies clear of the other bands, so no split-off energy is given.", "Spins at the valence edge: the band's two branches lie within 1 meV of each other. Near the zone-boundary point k = (0, 0, 1.5) they have no splitting that is linear in k, or one with a coefficient under 0.05 eV Å. The fit gives about 0.005, which is too small to be resolved here.", "Spins at the conduction edge: the band's two branches lie within 1 meV of each other. Near Γ they have no splitting that is linear in k, or one with a coefficient under 0.05 eV Å."]}, "run_times": {"this_property": ["r²SCAN+SOC single point with band energies (12 atoms, 49 k-points, with a search for the band edges over many further k-points): 12 s on 16 vCPUs (AMD EPYC)."]}}